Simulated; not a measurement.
{"formula": "RbLiGeF6", "space_group": "P312", "property": "relaxed structure and formation energy", "method": {"name": "r²SCAN", "program": "dft", "known_error": "On oxides and halides in our tests, it missed measured formation enthalpies by 0.07 eV per atom and volumes by 1% on average. Its competing phases and elements may have used any of our builds. Put on one zero, their energies agreed within 0.13 meV per atom in nine of ten, but about one magnetic run in fifty ended in another state."}, "notes": ["A learned potential took the relaxation's first steps, and DFT finished it. No distortion of lower symmetry was looked for, except any that an order of spins or orbitals brings, so the crystal may be unstable against one.", "The hull is built from a list of measured and predicted phases of these elements, in the same method. Most of those were relaxed by a learned potential and then loosely by DFT, which in a few left the potential's cell as it was.", "The formation energy is relative to bcc Rb, bcc Li, diamond Ge and F₂ molecules.", "Our list of phases has no other structure of this formula, so none was compared.", "The gap of a halide in r²SCAN is typically 25 to 35% too narrow, by our tests."], "values": {"formation_energy_eV_per_atom": -2.972, "energy_above_hull_meV_per_atom": 14, "cohesive_energy_eV_per_atom": 4.25, "band_gap_eV": 7.28, "gap_is_direct": false, "least_direct_gap_eV": 7.33, "density_g_per_cm3": 3.34, "volume_Å3_per_atom": 15.4, "magnetic_order": "none", "dimensions_of_bonding": 3, "is_polar": false, "nearest_neighbours_Å": {"Ge–F": 1.81, "Li–F": 2.03, "Rb–F": 2.79}, "neighbours": {"Rb": "6 F at 2.79 Å", "Li": "6 F at 2.03 Å [LiF₆ octahedron, angles 74 to 96°]", "Ge": "6 F at 1.81 Å [GeF₆ octahedron, angles 85 to 95°]", "F": "1 Ge at 1.81 Å, 1 Li at 2.03 Å and 1 Rb at 2.79 Å"}, "shortest_distances_of_other_pairs_Å": {"Li–Ge": 2.96}, "lowest_mixture_of_other_formulas": [{"formula": "Li2GeF6", "space_group": "P4_2/mnm", "share_of_atoms": 0.5, "formation_energy_eV_per_atom": -2.968, "structure_is_from": "the Materials Project"}, {"formula": "Rb2GeF6", "space_group": "P-3m1", "share_of_atoms": 0.5, "formation_energy_eV_per_atom": -3.003, "structure_is_from": "the Materials Project"}], "energy_above_that_mixture_meV_per_atom": 14}, "structure": {"cell": {"a": 5.131, "c": 6.08}, "sites": [["Rb", "1a", 0, 0, 0], ["Li", "1d", "1/3", "2/3", 0.5], ["Ge", "1f", "2/3", "1/3", 0.5], ["F", "6l", 0.3921, 0.0325, 0.6701]], "relaxed_in": "r²SCAN", "before_relaxation": {"source": "a calculated one from the Alexandria database", "space_group": "P312", "cell": {"a": 5.267, "c": 6.067}, "sites": [["Rb", "1a", 0, 0, 0], ["Li", "1d", "1/3", "2/3", 0.5], ["Ge", "1f", "2/3", "1/3", 0.5], ["F", "6l", 0.3963, 0.0342, 0.6736]]}}, "notes_on_the_results": {"notes": ["Through its 6 F, Li shares edges with 3 Ge. Through its 6 F, Ge shares edges with 3 Li. That count leaves out Rb.", "No moments survive from a start with parallel spins.", "The band gap is indirect, from a point near k = (0.35, 0.31, 0.4) to Γ. The least direct gap lies at Γ. Here k is in the reciprocal axes of the conventional cell."]}, "run_times": {"relaxation_and_ground_state": ["The learned potential PET-MAD, first guess at the structure, which DFT may not use (9 atoms): 13 s on 4 vCPUs (Intel Xeon).", "r²SCAN single point, 2 runs (9 atoms): 13 s (81 k-points, spin-polarised) and 16 s (294 k-points) on 4 vCPUs (Intel Xeon).", "r²SCAN relaxation (9 atoms, 81 k-points, 4 steps): 12 s on 4 vCPUs (Intel Xeon).", "r²SCAN single point with band energies, 3 runs (9 atoms, 81 k-points): from 8 s (bands at 21 k-points) to 17 s (bands at 67 k-points) on 4 vCPUs (Intel Xeon), summing to 34 s.", "Together these used 5.9 vCPU-minutes."]}}